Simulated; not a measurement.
{"material": "amorphous Si₀.₇Al₀.₃O₁.₈₅ on monolayer MoS₂", "family": "amorphous insulators on monolayer channels", "design": {"channel": "MoS2", "host": "Si", "guest": "Al", "share": 0.3, "nitrogen": 0}, "what": "one cell of amorphous Si₀.₇Al₀.₃O₁.₈₅", "formula": "Al12O74Si28", "method": "Quenched from the melt with the learned potential PET-MAD, which also gave the vibrations, and relaxed with its cell in r²SCAN (our DFT code). The gap with vibrations is from one snapshot, so its difference from the gap at rest is noisy. A gap is at Γ. It passes over one filled level for every 20 anions, and up to as many empty ones that are spread over fewer than ten atoms. The optical permittivity is from r²SCAN in VASP.", "check_against_measurements": {"summary": "This method failed its check, against 20 barriers for holes by photoemission on MoS₂ and WS₂ of one or more layers. A change of insulator was 1.31 eV off (root mean square), where 0.5 was allowed and predicting no change gives 1.28. The values were 1.0 eV off, and the worst, one each of TiO₂ and ZnO, 2.5 eV. Three changes of channel on silica were 0.95 eV off, against 0.57. Six conduction edges by internal photoemission were from 0.4 eV too low to 1.4 eV too high. These figures are from before hydrogen was tethered to the anions in the melt. The channel's gap, which the barrier for electrons subtracts, is unchecked, as are the density, the permittivity and the bonds.", "properties": {}}, "caveats": ["By our own rule, a cell is partly crystallised if its cations' strongest Bragg peak is over half a perfect crystal's. Glassy ones have 0.15 to 0.4 of it, and some lie between.", "The hybrid's gaps of these glasses can miss those of real films by about 2 eV either way. Silica's is 9.9 eV against a measured 8.9 (Afanas'ev and Stesmans, 2000)."], "quench_ps": 13.8, "partly_crystallised": false, "density_g_cm3": 2.145, "optical_permittivity_zz": 2.097, "gap_ev": {"r2scan": 5.02, "hse06": 6.097, "dielectric_dependent_pbe0": 9.2, "dielectric_dependent_pbe0_with_vibrations": 9.013}, "cations": {"Al": {"anions_around": 4.083, "median_bond_angstrom": 1.751}, "Si": {"anions_around": 4.0, "median_bond_angstrom": 1.62}}, "largest_force_left_ev_angstrom": 0.018, "structure_from_learned_potential": {"lattice_angstrom": [[12.063, 0.0, 0.0], [0.0, 12.063, 0.0], [0.0, 0.0, 12.063]], "sites_fractional": [["Al", 0.7, 0.6112, 0.6583], ["O", 0.5789, 0.0212, 0.9936], ["O", 0.7292, 0.6266, 0.5205], ["O", 0.4513, 0.2941, 0.6482], ["O", 0.5598, 0.6184, 0.695], ["O", 0.1936, 0.66, 0.8849], ["Al", 0.8876, 0.4866, 0.9812], ["Al", 0.9345, 0.2172, 0.1533], ["O", 0.4587, 0.7162, 0.8716], ["Si", 0.9685, 0.0132, 0.3089], ["O", 0.8144, 0.2913, 0.14], ["O", 0.2142, 0.2938, 0.5726], ["Si", 0.9852, 0.4501, 0.2223], ["Si", 0.4577, 0.0567, 0.947], ["O", 0.188, 0.1012, 0.4639], ["O", 0.7486, 0.5005, 0.7428], ["O", 0.4126, 0.5185, 0.0446], ["Si", 0.2598, 0.0682, 0.0971], ["O", 0.6249, 0.1314, 0.69], ["O", 0.5627, 0.7563, 0.2115], ["Si", 0.34, 0.4983, 0.1621], ["Al", 0.8676, 0.7281, 0.8391], ["O", 0.9596, 0.1533, 0.2875], ["O", 0.9082, 0.4813, 0.1213], ["Al", 0.529, 0.2243, 0.7468], ["Si", 0.2871, 0.8271, 0.6285], ["O", 0.8853, 0.6178, 0.927], ["O", 0.7702, 0.0186, 0.0853], ["O", 0.0164, 0.7177, 0.8093], ["O", 0.1467, 0.2809, 0.356], ["O", 0.6804, 0.2049, 0.0026], ["O", 0.6143, 0.3273, 0.8089], ["O", 0.1725, 0.0674, 0.9966], ["O", 0.3561, 0.2519, 0.426], ["Si", 0.1685, 0.257, 0.6983], ["Si", 0.6798, 0.4349, 0.834], ["O", 0.4303, 0.502, 0.2582], ["O", 0.3841, 0.5305, 0.813], ["O", 0.024, 0.0755, 0.844], ["Si", 0.2323, 0.2254, 0.4559], ["Si", 0.1294, 0.6419, 0.1675], ["O", 0.5465, 0.5976, 0.4124], ["Si", 0.1701, 0.8912, 0.2439], ["O", 0.2141, 0.1371, 0.7324], ["O", 0.3596, 0.794, 0.5284], ["O", 0.0544, 0.3266, 0.1729], ["Si", 0.715, 0.3186, 0.0562], ["Al", 0.3964, 0.3466, 0.5328], ["O", 0.842, 0.1479, 0.6786], ["O", 0.7652, 0.8049, 0.1518], ["Al", 0.5645, 0.5177, 0.0454], ["Si", 0.6825, 0.7006, 0.1828], ["Si", 0.1309, 0.3806, 0.8993], ["Si", 0.7202, 0.8537, 0.7704], ["O", 0.9554, 0.2086, 0.5019], ["Si", 0.4595, 0.8449, 0.8245], ["O", 0.8499, 0.9652, 0.28], ["O", 0.3392, 0.6647, 0.3561], ["Si", 0.6999, 0.074, 0.9844], ["Si", 0.6615, 0.6658, 0.4135], ["Al", 0.127, 0.0208, 0.7585], ["O", 0.2546, 0.5992, 0.1413], ["Si", 0.1482, 0.7584, 0.7949], ["O", 0.1944, 0.9269, 0.5959], ["O", 0.7687, 0.4039, 0.9458], ["O", 0.6382, 0.9545, 0.2537], ["O", 0.2691, 0.3843, 0.1863], ["O", 0.1886, 0.3624, 0.779], ["O", 0.4132, 0.9327, 0.9131], ["O", 0.7667, 0.728, 0.7248], ["O", 0.938, 0.3916, 0.332], ["O", 0.7281, 0.6414, 0.2965], ["O", 0.3808, 0.0965, 0.0516], ["O", 0.3842, 0.4752, 0.4751], ["O", 0.1534, 0.8885, 0.815], ["O", 0.6116, 0.3907, 0.0921], ["Si", 0.9603, 0.1656, 0.627], ["O", 0.2173, 0.1693, 0.1813], ["O", 0.5881, 0.5284, 0.8928], ["Si", 0.1157, 0.0014, 0.5155], ["Si", 0.7378, 0.0785, 0.7279], ["O", 0.2177, 0.45, 0.9706], ["O", 0.0117, 0.9793, 0.4322], ["O", 0.7537, 0.9502, 0.6846], ["O", 0.7991, 0.8471, 0.8793], ["O", 0.3728, 0.8617, 0.7245], ["O", 0.0396, 0.0485, 0.6257], ["O", 0.9683, 0.129, 0.0516], ["O", 0.2583, 0.9498, 0.1603], ["O", 0.0609, 0.968, 0.2259], ["O", 0.6606, 0.615, 0.0846], ["O", 0.0926, 0.2638, 0.9472], ["Al", 0.3388, 0.8056, 0.3896], ["Si", 0.0606, 0.1311, 0.957], ["O", 0.4612, 0.1479, 0.8521], ["O", 0.0746, 0.546, 0.2487], ["O", 0.1387, 0.7643, 0.2161], ["O", 0.2151, 0.8864, 0.3693], ["Si", 0.1823, 0.2908, 0.2176], ["O", 0.7528, 0.0676, 0.8624], ["Si", 0.4955, 0.6005, 0.8073], ["Al", 0.3035, 0.5564, 0.9279], ["Si", 0.5631, 0.8544, 0.3064], ["Al", 0.0458, 0.617, 0.922], ["O", 0.0202, 0.4656, 0.9041], ["O", 0.5882, 0.8613, 0.7891], ["O", 0.4402, 0.8892, 0.3324], ["O", 0.0334, 0.2557, 0.6924], ["Al", 0.9897, 0.268, 0.3815], ["O", 0.6313, 0.7988, 0.4113], ["O", 0.0575, 0.6476, 0.0585], ["Si", 0.4216, 0.5639, 0.3821], ["Si", 0.754, 0.9343, 0.189], ["O", 0.2051, 0.7302, 0.6778]]}, "structure_after_r2scan": {"lattice_angstrom": [[12.009, 0.277, -0.106], [0.277, 11.945, 0.543], [-0.106, 0.543, 12.414]], "sites_fractional": [["Al", 0.6996, 0.6249, 0.6621], ["O", 0.5883, 0.0143, 0.9775], ["O", 0.7279, 0.6165, 0.5286], ["O", 0.4345, 0.304, 0.6573], ["O", 0.5608, 0.6361, 0.7023], ["O", 0.1928, 0.6526, 0.894], ["Al", 0.8902, 0.4783, 0.964], ["Al", 0.9487, 0.2098, 0.1494], ["O", 0.462, 0.7324, 0.8679], ["Si", 0.9664, 0.0041, 0.3147], ["O", 0.8221, 0.278, 0.1326], ["O", 0.2124, 0.2969, 0.5647], ["Si", 0.9885, 0.4418, 0.2055], ["Si", 0.4609, 0.059, 0.945], ["O", 0.177, 0.1015, 0.4786], ["O", 0.7518, 0.5122, 0.7542], ["O", 0.4133, 0.5145, 0.0474], ["Si", 0.2697, 0.0605, 0.0992], ["O", 0.6235, 0.1553, 0.7127], ["O", 0.5561, 0.7648, 0.2184], ["Si", 0.344, 0.4937, 0.1639], ["Al", 0.8663, 0.734, 0.8293], ["O", 0.9644, 0.1459, 0.2868], ["O", 0.9148, 0.4724, 0.1002], ["Al", 0.5212, 0.2458, 0.76], ["Si", 0.2866, 0.8189, 0.6273], ["O", 0.8836, 0.618, 0.9194], ["O", 0.7733, 0.0134, 0.0883], ["O", 0.017, 0.7271, 0.8087], ["O", 0.1521, 0.2713, 0.349], ["O", 0.6734, 0.2035, 0.0063], ["O", 0.6005, 0.3515, 0.8119], ["O", 0.188, 0.0771, 0.9945], ["O", 0.3588, 0.237, 0.4406], ["Si", 0.166, 0.2616, 0.6903], ["Si", 0.6765, 0.4462, 0.84], ["O", 0.4339, 0.5028, 0.2576], ["O", 0.3903, 0.5441, 0.8203], ["O", 0.0263, 0.0754, 0.8535], ["Si", 0.2318, 0.2199, 0.4599], ["Si", 0.1247, 0.6408, 0.1602], ["O", 0.5487, 0.5777, 0.4193], ["Si", 0.1681, 0.8776, 0.2451], ["O", 0.211, 0.1364, 0.7307], ["O", 0.3562, 0.775, 0.5342], ["O", 0.0643, 0.3184, 0.1659], ["Si", 0.7176, 0.3116, 0.0546], ["Al", 0.3824, 0.3403, 0.5343], ["O", 0.8402, 0.1687, 0.6804], ["O", 0.7621, 0.8007, 0.1664], ["Al", 0.5669, 0.5235, 0.05], ["Si", 0.674, 0.7003, 0.1927], ["Si", 0.1345, 0.3781, 0.8879], ["Si", 0.7142, 0.8665, 0.7621], ["O", 0.9507, 0.2081, 0.4956], ["Si", 0.4562, 0.8616, 0.8102], ["O", 0.848, 0.959, 0.2864], ["O", 0.3507, 0.671, 0.3487], ["Si", 0.7046, 0.0742, 0.984], ["Si", 0.6588, 0.6509, 0.4185], ["Al", 0.1247, 0.025, 0.7686], ["O", 0.2497, 0.5921, 0.1345], ["Si", 0.1519, 0.7567, 0.7998], ["O", 0.1833, 0.9096, 0.5878], ["O", 0.7699, 0.3978, 0.9433], ["O", 0.6368, 0.9558, 0.2548], ["O", 0.2801, 0.3756, 0.19], ["O", 0.1825, 0.362, 0.7679], ["O", 0.4132, 0.9495, 0.8921], ["O", 0.7661, 0.7451, 0.7136], ["O", 0.9368, 0.3821, 0.3119], ["O", 0.7214, 0.6294, 0.3048], ["O", 0.3942, 0.0742, 0.0575], ["O", 0.3714, 0.4671, 0.4613], ["O", 0.1601, 0.8864, 0.815], ["O", 0.62, 0.3909, 0.0924], ["Si", 0.9558, 0.1748, 0.6227], ["O", 0.2321, 0.1604, 0.1803], ["O", 0.5936, 0.5427, 0.9016], ["Si", 0.1012, 0.0024, 0.5276], ["Si", 0.7421, 0.0985, 0.74], ["O", 0.2295, 0.427, 0.9587], ["O", 0.0059, 0.9778, 0.4409], ["O", 0.7559, 0.9753, 0.6916], ["O", 0.7876, 0.8447, 0.8728], ["O", 0.3686, 0.8741, 0.7102], ["O", 0.0331, 0.0489, 0.6351], ["O", 0.9824, 0.1206, 0.0574], ["O", 0.2531, 0.938, 0.1601], ["O", 0.0558, 0.9587, 0.2348], ["O", 0.6476, 0.623, 0.0977], ["O", 0.0794, 0.266, 0.9356], ["Al", 0.3445, 0.8028, 0.3964], ["Si", 0.0651, 0.1305, 0.9585], ["O", 0.4544, 0.1709, 0.8663], ["O", 0.0719, 0.5361, 0.2353], ["O", 0.1338, 0.7547, 0.2158], ["O", 0.2147, 0.8706, 0.3654], ["Si", 0.1933, 0.2807, 0.2158], ["O", 0.7692, 0.0813, 0.8705], ["Si", 0.4973, 0.6171, 0.8124], ["Al", 0.3064, 0.5438, 0.9301], ["Si", 0.5599, 0.8568, 0.3091], ["Al", 0.0428, 0.6204, 0.9258], ["O", 0.0276, 0.4724, 0.8973], ["O", 0.5817, 0.8791, 0.7682], ["O", 0.4397, 0.8968, 0.3425], ["O", 0.0311, 0.2632, 0.676], ["Al", 0.9901, 0.2571, 0.3723], ["O", 0.6272, 0.7863, 0.412], ["O", 0.0517, 0.6612, 0.0529], ["Si", 0.4242, 0.5582, 0.3769], ["Si", 0.754, 0.9306, 0.1963], ["O", 0.2155, 0.7227, 0.6942]]}, "run_times": ["r²SCAN and HSE06 on the channel in our DFT code, 2 runs (3 to 12 atoms): 8 to 30 s each on 16 vCPUs (AMD EPYC, Intel Xeon).", "melt, quench and vibrations of the glass with PET-MAD, 6 runs (114 atoms): 998 to 3,211 s each on 4 vCPUs (AMD EPYC, Intel Xeon).", "r²SCAN relaxation of the glass in our DFT code, 6 runs (114 atoms): 89 to 119 s each on 16 vCPUs (AMD EPYC).", "levels of the glass in our DFT code, once with HSE06 and twice with dielectric-dependent PBE0, 6 runs (114 atoms): 182 to 553 s each on 16 vCPUs (AMD EPYC).", "melt and quench of the film with PET-MAD, 16 runs (143 atoms): 2,276 to 3,042 s each on 4 vCPUs (AMD EPYC).", "relaxation of the sheet on the film with PET-MAD and D3, 16 runs (179 atoms): 385 to 2,686 s each on 4 vCPUs (AMD EPYC).", "r²SCAN+rVV10 relaxation of the stack in our DFT code, 16 runs (179 atoms): 62 to 176 s each on 16 vCPUs (AMD EPYC, Intel Xeon)."]}